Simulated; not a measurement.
{"formula": "NaPtF6", "space_group": "R-3", "property": "magnetic ground state among collinear orders", "method": {"name": "r²SCAN", "program": "dft", "known_error": "On oxides and halides that come out as metals without a U in our tests, it told rightly whether a magnet has a net moment or is an antiferromagnet in 25 of 44, and gave moments to 32 of 38 that have no magnetic order. Its competing phases and elements may have used any of our builds. Put on one zero, their energies agreed within 0.13 meV per atom in nine of ten, but about one magnetic run in fifty ended in another state."}, "notes": ["The moments are spins alone, and a site's is that within a sphere whose radius is about 0.4 of its atom's shortest bond.", "The values with spin–orbit coupling rest on a further run, with no atom moved and the spins started along c. All the others leave it out.", "The ground state's two gaps alone don't show whether spin–orbit coupling has inverted the bands.", "Without a U, r²SCAN can turn an insulating oxide or halide with moments into a metal.", "The magnetic orders were compared without spin–orbit coupling, which is strong on Pt, and can change which is lowest.", "r²SCAN can give a metal moments that are too large, or that the real one lacks, and can choose the wrong order."], "caution": "Some of these results are doubtful; see the notes after them.", "values": {"magnetic_order": "ferromagnetic", "kind_of_order_is_decided_in_this_method": false, "net_moment_μB_per_formula_unit": 1.0, "magnetisation_T": 0.1, "site_moments_μB": {"Pt": 0.39, "F": 0.07}, "spin_polarisation_at_fermi_level_percent": -100, "whole_band_gap_of_the_insulating_spin_eV": 3.58, "with_spin_orbit": {"sizes_of_spin_moments_μB": {"Pt": 0.21}, "net_spin_moment_μB_per_formula_unit": 0.52}, "without_it_on_the_same_k_points": {"sizes_of_spin_moments_μB": {"Pt": 0.39}, "net_spin_moment_μB_per_formula_unit": 1.0}, "list_of_orders": [{"order": "parallel spins", "energy_meV_per_magnetic_atom": 0}, {"order": "spins opposed in 2/3 of the Pt–Pt pairs at 5.18 Å and 1/3 at 5.74 Å", "energy_meV_per_magnetic_atom": 1.1}, {"order": "spins opposed in 2/3 of the Pt–Pt pairs at 5.18 Å and 2/3 at 5.74 Å", "energy_meV_per_magnetic_atom": 1.9}, {"order": "spins opposed in none of the Pt–Pt pairs at 5.18 Å and all at 5.74 Å", "energy_meV_per_magnetic_atom": 2.6}]}, "structure": {"cell": {"a": 5.179, "c": 14.702}, "sites": [["Na", "3a", 0, 0, 0], ["Pt", "3b", 0, 0, 0.5], ["F", "18f", -0.0067, 0.293, 0.5757]], "relaxed_in": "r²SCAN", "starting_structure": "a calculated one, made by putting other elements into a structure from the Materials Project or the Crystallography Open Database and relaxing it with the learned potential PET-OMat"}, "ground_state": {"method": "r²SCAN", "program": "dft", "energy_above_hull_meV_per_atom": 0}, "notes_on_the_results": {"notes": ["By their coarse meshes of k-points, the list's energies can be several meV off.", "The polarisation is averaged over about 0.1 eV, and is negative since it favours the minority spin.", "The magnetic order is undecided, since the lowest states are too close to rank with confidence. One of them has opposed spins and no net moment, and the values are for another.", "This is the lowest state found from seven collinear starts. The list's distances and energies, per Pt, are from rougher runs with fewer k-points, on the structure relaxed from parallel spins. With the full k-points, and relaxed only where that promised a gain, the best other state lies 1.1 meV per Pt higher. The list leaves out the state without moments, which lies at +121.", "The Pt ions lie on a symmetry axis and, by a rough count from the net moment, may have their d level partly filled. Uniform strains that split it led to no clearly lower state, but no run started from a Jahn–Teller distortion that alternates from ion to ion. So r²SCAN could have missed a gap that needs such a distortion, or an order of the orbitals or charges.", "It is a half-metal, with its gap in the majority spin."]}}